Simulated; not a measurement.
{"formula": "TaNb2Mn3", "space_group": "P4/mmm", "property": "surface energy and work function", "of": {"face": "(1 0 3)", "termination": "TaNb2Mn3, with TaNb2Mn3 at 2.16 Å beneath it as cut"}, "method": {"name": "r²SCAN on a slab", "program": "dft", "known_error": "In our r²SCAN tests, work functions were 0.2 eV too low on average and up to 0.7 (37 faces of 16 crystals), and five elements' mean surface energies within 21% of measurement; compounds' are untested."}, "notes": ["The slab has no spin, so any moment that Mn would take up at the face is left out.", "The surface stress is rough: in our test on one face of a metal, it went from 0.8 to 1.9 N/m with the mesh and the thickness.", "The cut breaks 20.3 Nb–Mn (2.64 Å), 15.2 Mn–Mn (3.04 to 3.05 Å), 10.1 Ta–Mn (2.64 Å), 7.6 Nb–Nb (3.05 Å), 5.1 Ta–Nb (3.05 Å) and 2.5 Ta–Ta (3.05 Å) bonds per nm², for the two new faces together.", "The slab is bare and stoichiometric. A learned potential (PET-OMat) chose its cut and starting positions, from which r²SCAN relaxed it. A reconstruction may have been missed, and no other thickness was tried.", "The values leave out spin–orbit coupling."], "values": {"surface_energy_J_per_m2": 3.07, "work_function_eV": 4.6, "tensile_surface_stress_averaged_over_directions_N_per_m": 3.9, "outer_atoms_move_out_from_slab_middle_A": {"Mn": -0.18, "Nb": 0.02, "Ta": -0.02}}, "structure": {"cell": {"a": 3.049, "c": 9.15}, "sites": [["Ta", "1a", 0, 0, 0], ["Nb", "2g", 0, 0, 0.3332], ["Mn", "1d", 0.5, 0.5, 0.5], ["Mn", "2h", 0.5, 0.5, 0.1662]], "relaxed_in": "r²SCAN", "starting_structure": "a calculated one from the Alexandria database", "slab": {"atoms": 30, "thickness_A": 10.8, "surface_cell": {"a": 3.05, "b": 12.94, "gamma": 90.0}}}, "ground_state": {"method": "r²SCAN", "program": "dft", "energy_above_hull_meV_per_atom": 33, "magnetic_order": "none"}, "run_times": {"this_property": ["The learned potential PET-OMat, first guess at the structure, which DFT may not use (6 atoms): 6 s on 4 vCPUs (AMD EPYC).", "The learned potential PET-OMat, screening and relaxations of candidate slabs, 3 runs (at most 112 atoms): from 20 s (1 face) to 3.0 min (14 faces) on 16 vCPUs, summing to 4.3 min.", "r²SCAN relaxation in a fixed cell, 5 runs (cell with vacuum): from 32 s (12 atoms, 144 k-points, 5 steps) to 1.9 min (60 atoms, 24 k-points, 7 steps) on 16 vCPUs (Intel Xeon), summing to 5.6 min.", "r²SCAN single point, 4 runs: from 14 s (12 atoms, 1,188 k-points) to 48 s (60 atoms, 54 k-points, cell with vacuum) on 16 vCPUs (AMD EPYC), summing to 2.0 min.", "r²SCAN single point, 5 runs: from 38 s (6 atoms, 2,592 k-points) to 1.7 min (6 atoms, 2,790 k-points) on 4 vCPUs (Intel Xeon), summing to 6.1 min.", "Together these used 3.6 vCPU-hours.", "These runs were for 5 cuts of its faces together."]}}